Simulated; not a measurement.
{"property": "core-level binding energies and their shifts (XPS)", "surface": "bare Rh(111)", "species": "Ti(OMe)4 (tetramethoxotitanium), adsorbed whole. Its Ti is bonded to 1 Rh of the surface; 3 of its O are each bonded to 1 Rh of the surface.", "structure_from": "r²SCAN+rVV10 in our DFT code relaxed it, after a search with a learned potential. It's the lowest structure found in which the adsorbate stays whole, and its reactions, which may lead lower, weren't searched for. In that functional it lies at -2.54 eV from the clean slab and the free adsorbate.", "series": ["Core levels after adsorption of compounds of Ti on bare Rh(111), changing the ligands", "Core levels after adsorption of Ti(OMe)4 on the close-packed faces of bare metals, changing the metal"], "slab": "The slab was cut from the bulk crystal, with 4 atomic layers. The lowest 2 are held at the bulk's places. Here its cell has 64 Rh, Ti, 4 C, 4 O and 12 H in all, on 0.99 nm², which makes 1.01 of the added species per nm².", "definition": "A binding energy is the energy that takes one electron out of that atom's core shell, with the other electrons relaxed and the nuclei held, as in the main line of an X-ray photoelectron spectrum (XPS). It counts from the Fermi level. For a shift from a gas, the clean face's work function is added. A shift is this line less the other, so that a positive one is a higher binding energy. Its initial-state part is the change in the depth of the shell's Kohn–Sham level without a hole, and its final-state part is the rest, which is negative where the hole is better screened. Satellites, multiplets and vibrations are left out.", "method": "Plane-wave PAW DFT in VASP 6.6.1, in r²SCAN, RPBE and PBEsol, all on that one structure, with a cutoff of 450 eV, real-space projectors, Gaussian smearing of 0.15 eV, a Γ-centred 3×3 mesh, and the Coulomb kernel cut off across the vacuum. The PAW files are Rh, Ti_sv, C, O and H. Each energy is the difference of two self-consistent total energies, with and without the hole (ΔSCF). The hole is spherical and has no spin, and the rest of the core is frozen. The runs have no spin. The electron goes to the Fermi level. Our own classical correction, for a charge and its mirror image with the calculated dipole, takes out the repulsion of the hole's periodic images. Charges are Bader's, from critic2, and count the hole's own. They're only a rough guide to a shift, since a hole makes its atom's basin swell, and the border between two atoms of one element moves easily. So a species' gain of Bader electrons overstates what the hole draws from the slab, most of all where its atom is bonded to the surface. A bond here is a distance within about 0.4 Å of the sum of two covalent radii.", "scale": "The calculation gives only differences, so each functional is made to match one measured line of each element, which no shift depends on: Ti 2p3/2 at 453.8 eV from the Fermi level in titanium (as given by the X-Ray Data Booklet); O 1s at 539.9 eV in H2O gas (as given by Ozaki et al., 2016); C 1s at 290.84 eV in CH4 gas (as given by Wang and Chong, 2025); Rh 3d5/2 at 307.2 eV from the Fermi level in rhodium (as given by the X-Ray Data Booklet).", "known_errors": "Our lab check was on faces of metals, clean and with atoms or small molecules. r²SCAN missed 19 measured shifts of the substrate's own top atoms by 0.07 eV on average, or 20% of their mean size (RPBE by 0.06 eV and PBEsol by 0.06 eV), and by 0.1 at most, and had the right sign in 15 of the 15 of 0.2 eV or more. It missed 34 binding energies by 0.20 eV on average, or 0.05% (RPBE by 0.26 eV and PBEsol by 0.27 eV), and by 0.7 at most. In a change of those from one species or surface to another it missed by 0.29 eV, or 23% of the changes' mean size. That met our own marks. It had no case like this one, with such a species on this sort of substrate, so these values' errors may be larger. A transition metal's own line in a compound is less sure: r²SCAN missed 6 measured shifts of Ti, Cr, Fe and Co between gases by 0.45 eV on average, or 18% (HSE06 by 0.30 eV). The scale of Ti is set in a metallic crystal, and carries over to other materials less well. On such scales r²SCAN's binding energies of gases were off from measurements by -0.1 to +0.1 eV for Sn, -1.2 to -0.3 eV for Ti, -1.1 to -0.3 eV for Cr, +0.3 to +0.4 eV for Fe and +0.2 to +0.9 eV for Co (at most 0.3%), and no other element was tested. A distance between such a line and another element's has that error too, and shifts between like compounds should be surer. On the molecules by which we chose the PAW files, r²SCAN's shifts differed on average from those of all-electron PySCF, whose whole core relaxes, by 0.09 eV for Ti (3%; 3 molecules; 0.10 eV in the final-state part alone), 0.03 eV for O (2%; 8 molecules; 0.05 eV in the final-state part alone) and 0.05 eV for C (1%; 10 molecules; 0.03 eV in the final-state part alone). No all-electron calculation has tested the frozen core of Rh. In tests on Al, Cu or Ru, a line moved by 0.02 eV on average and 0.07 at most with the holes twice as far apart, at the same coverage (6 holes, in PBEsol); by 0.01 eV on average and 0.02 at most with a finer k-mesh (6 holes, in PBEsol); by 0.04 eV on average and 0.14 at most with a cutoff of 600 eV and exact projectors (6 holes, in r²SCAN). At the top of a tall species the holes' distance moved one by 0.11 eV. No thicker slab of a metal was tested. No shift of a surface species from a free molecule was checked against measurements, and such a one also has the error of the face's vacuum level. The lines are for this coverage, and include the field of the species in the other cells. In three PBEsol tests outside metals, a quarter of the coverage moved a line by 0.14 to 0.37 eV, or 14 to 27% of the species' change to the vacuum level. A line also depends on its structure: bonds 0.02 Å shorter moved one molecule's Hf 4f by 0.22 eV.", "substrate": {"about": "Its own lines are of a hole in a supercell of 64 atoms of the bulk crystal, at the slab's calculated lattice. The scales' crystals have lattices of their own, so even a pure metal's line can differ a little from the one that sets its scale.", "binding_energy_eV": {"Rh 3d5/2": {"r²SCAN": 307.22, "RPBE": 307.22, "PBEsol": 307.22}}, "clean_face's_work_function_eV": {"r²SCAN": 5.14, "RPBE": 4.97, "PBEsol": 5.29}, "work_function_with_the_species_in_r²SCAN_eV": 4.14}, "lines": [{"line": "Ti 2p3/2", "atom": "Ti1", "which_is": "Ti in Ti(OMe)4, bonded to 4 O, and to Rh of the surface", "atoms_like_it_with_itself": 1, "bond_lengths_ang": {"O": [1.81, 1.95, 2.0, 2.01], "surface Rh": [2.37]}, "height_over_the_clean_face's_outermost_heavy_atom_ang": 2.2, "doubt": "So cases with and without spin compare poorly.", "binding_energy_eV": {"RPBE": 455.32, "PBEsol": 455.25}, "shifts": [{"from": "free Ti(OMe)4's Ti bonded to 4 O", "eV": {"RPBE": -2.08, "PBEsol": -1.77}, "initial-state_part_in_r²SCAN_eV": 1.08, "final-state_part_in_r²SCAN_eV": -3.17}], "in_r²SCAN": {"bader_charge_without_and_with_the_hole_e": [2.02, 1.7], "species'_gain_of_bader_electrons_with_the_hole": 1.07, "correction_for_the_hole's_images_already_included_eV": 0.0}}, {"line": "O 1s", "atom": "O2", "which_is": "O in Ti(OMe)4, bonded to C and Ti, and to Rh of the surface", "atoms_like_it_with_itself": 3, "bond_lengths_ang": {"C": [1.41], "Ti": [2.01], "surface Rh": [2.08]}, "height_over_the_clean_face's_outermost_heavy_atom_ang": 2.1, "binding_energy_eV": {"r²SCAN": 530.78, "RPBE": 530.79, "PBEsol": 530.93}, "shifts": [{"from": "free Ti(OMe)4's O bonded to C and Ti", "eV": {"r²SCAN": -0.98, "RPBE": -1.01, "PBEsol": -0.77}, "initial-state_part_in_r²SCAN_eV": 1.57, "final-state_part_in_r²SCAN_eV": -2.55}], "in_r²SCAN": {"bader_charge_without_and_with_the_hole_e": [-1.12, -0.72], "species'_gain_of_bader_electrons_with_the_hole": 0.59, "range_of_the_like_atoms'_initial-state_shifts_from_this_one_eV": [-0.02, 0.22], "correction_for_the_hole's_images_already_included_eV": -0.02}}, {"line": "C 1s", "atom": "C3", "which_is": "C in Ti(OMe)4, bonded to 3 H and O", "atoms_like_it_with_itself": 4, "bond_lengths_ang": {"H": [1.09, 1.1, 1.1], "O": [1.42]}, "height_over_the_clean_face's_outermost_heavy_atom_ang": 2.9, "binding_energy_eV": {"r²SCAN": 285.47, "RPBE": 285.44, "PBEsol": 285.34}, "shifts": [{"from": "free Ti(OMe)4's C bonded to 3 H and O", "eV": {"r²SCAN": -1.35, "RPBE": -1.43, "PBEsol": -1.27}, "initial-state_part_in_r²SCAN_eV": 0.92, "final-state_part_in_r²SCAN_eV": -2.27}], "in_r²SCAN": {"bader_charge_without_and_with_the_hole_e": [0.46, -0.6], "species'_gain_of_bader_electrons_with_the_hole": 0.52, "range_of_the_like_atoms'_initial-state_shifts_from_this_one_eV": [-0.05, 0.22], "correction_for_the_hole's_images_already_included_eV": -0.04}}, {"line": "O 1s", "atom": "O4", "which_is": "O in Ti(OMe)4, bonded to C and Ti", "atoms_like_it_with_itself": 1, "bond_lengths_ang": {"C": [1.41], "Ti": [1.81]}, "height_over_the_clean_face's_outermost_heavy_atom_ang": 3.5, "binding_energy_eV": {"r²SCAN": 530.75, "RPBE": 530.74, "PBEsol": 530.83}, "shifts": [{"from": "free Ti(OMe)4's O bonded to C and Ti", "eV": {"r²SCAN": -1.01, "RPBE": -1.06, "PBEsol": -0.88}, "initial-state_part_in_r²SCAN_eV": 1.03, "final-state_part_in_r²SCAN_eV": -2.04}], "in_r²SCAN": {"bader_charge_without_and_with_the_hole_e": [-1.14, -0.69], "species'_gain_of_bader_electrons_with_the_hole": 0.65, "correction_for_the_hole's_images_already_included_eV": -0.07}}, {"line": "Rh 3d5/2", "atom": "Rh5", "which_is": "surface Rh bonded to 9 Rh, and to O of the species", "atoms_like_it_with_itself": 3, "bond_lengths_ang": {"Rh": "2.67 to 2.73", "species O": [2.11]}, "height_over_the_clean_face's_outermost_heavy_atom_ang": 0.1, "binding_energy_eV": {"r²SCAN": 307.13, "RPBE": 307.1, "PBEsol": 307.11}, "shifts": [{"from": "the substrate's own line", "eV": {"r²SCAN": -0.09, "RPBE": -0.12, "PBEsol": -0.11}, "initial-state_part_in_r²SCAN_eV": -0.19, "final-state_part_in_r²SCAN_eV": 0.1}], "in_r²SCAN": {"bader_charge_without_and_with_the_hole_e": [0.15, 0.02], "range_of_the_like_atoms'_initial-state_shifts_from_this_one_eV": [-0.01, 0.05], "correction_for_the_hole's_images_already_included_eV": 0.0}}, {"line": "Rh 3d5/2", "atom": "Rh6", "which_is": "surface Rh bonded to 9 Rh, and to Ti of the species", "atoms_like_it_with_itself": 1, "bond_lengths_ang": {"Rh": "2.62 to 2.84", "species Ti": [2.37]}, "height_over_the_clean_face's_outermost_heavy_atom_ang": 0.0, "binding_energy_eV": {"r²SCAN": 306.98, "RPBE": 306.95, "PBEsol": 306.93}, "shifts": [{"from": "the substrate's own line", "eV": {"r²SCAN": -0.24, "RPBE": -0.27, "PBEsol": -0.29}, "initial-state_part_in_r²SCAN_eV": -0.53, "final-state_part_in_r²SCAN_eV": 0.29}], "in_r²SCAN": {"bader_charge_without_and_with_the_hole_e": [-0.32, -0.39], "correction_for_the_hole's_images_already_included_eV": 0.0}}], "agreement_of_the_functionals": {"shifts_whose_sign_they_agree_on": 5, "shifts_whose_sign_they_disagree_on": 0, "other_shifts_within_0.1_eV_of_zero_in_one_or_more": 1, "their_mean_span": "0.16 eV, or 17% of the shifts' mean size"}, "clean_face's_top_atoms'_binding_energies_in_r²SCAN_eV": ["Rh bonded to 9 Rh, 0.0 Å deep: 306.79", "Rh bonded to 12 Rh, 2.2 Å deep: 307.41"], "structure": {"about": "In Å, with z along the outward normal. The atoms with lines are numbered, and the rest of the species and the slab's nearest atoms follow.", "cell_ang": [[10.714, 0.0, 0.0], [-5.357, 9.279, 0.0], [0.0, 0.0, 22.0]], "atoms": ["Ti1 0.00 0.00 0.00", "O2 0.17 2.00 -0.05", "C3 -0.59 -2.89 0.75", "O4 -1.20 0.03 1.36", "Rh5 0.42 -2.31 -2.06", "Rh6 -0.96 0.02 -2.17", "C 2.87 -0.80 0.69", "O 1.95 0.03 0.01", "H 2.78 -1.85 0.37", "H 3.89 -0.45 0.49", "H 2.68 -0.74 1.77", "C -2.42 0.70 1.57", "H -3.23 0.20 1.03", "H -2.36 1.74 1.22", "H -2.65 0.70 2.64", "C 0.89 2.79 0.87", "H 1.97 2.63 0.76", "H 0.59 2.51 1.89", "H 0.67 3.85 0.70", "O 0.22 -1.99 0.02", "H -0.22 -3.92 0.62", "H -1.64 -2.85 0.42", "H -0.55 -2.62 1.81", "Rh 0.43 2.35 -2.08", "Rh 1.88 0.00 -2.10", "Rh 3.14 -2.33 -2.18", "Rh -3.58 0.02 -2.17", "Rh -2.24 0.80 -4.36", "Rh -0.89 -1.53 -4.33", "Rh -2.26 2.34 -2.18", "Rh 0.44 0.78 -4.30", "Rh -0.90 -4.63 -2.18", "Rh -2.27 -2.31 -2.18", "Rh 1.78 -4.63 -2.17", "Rh 0.44 -3.83 -4.30", "Rh 1.77 -1.52 -4.29", "Rh 4.50 0.02 -2.18", "Rh -2.21 -6.93 -2.18", "Rh -3.58 -4.62 -2.18", "Rh 4.45 -4.61 -2.18"]}, "run_times": ["the ground state of a slab in VASP, in PBEsol and then RPBE and then r²SCAN (85 atoms): 2,811 s on 16 vCPUs (AMD EPYC).", "a core hole of a slab in VASP, in PBEsol and then RPBE and then r²SCAN, 6 runs (85 atoms): 1,997 to 3,341 s each on 16 vCPUs (AMD EPYC, Intel Xeon)."]}